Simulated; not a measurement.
{"formula": "WS2", "space_group": "P6_3/mmc", "property": "a dopant's or impurity's charge states, levels and formation energy", "of": {"defect": "interstitial Si"}, "series": ["Guests between the atoms in WS2 (P6_3/mmc)", "Si between the atoms in different crystals"], "results": {"r²SCAN+rVV10": {"method": {"name": "r²SCAN+rVV10 supercell at one k-point, searched from several starting structures in PBEsol, corrected for its size, and set against HSE06's band edges, with the energies of the states that are stable or nearly so from a larger supercell of 114 atoms at four k-points", "program": "VASP 6.6.1 for the supercells and the alignment of the band edges, and our DFT code for the host's permittivities, gap in HSE06 and competing phases, with our own scripts for the search, the relaxations and the size correction", "known_error": "As it's run here, against 10 measured levels of interstitials (all in Si or Ge), this method was 0.08 eV off on average, or 7% of the gap (18% at worst), where guessing mid-gap is 27% off. Any that it didn't find in the gap (2) count as at its edge. That passed our mark. The tests of the method as it's run here weren't blind: the calculation, and our rules for which values count, were refined after results on those cases had been seen, though nothing was fitted to them. Formation energies were checked only for 8 interstitial 3d metals in Si, and were 0.43 eV (16%) from measured ones on average, and mostly too low.", "formation_energies": "They are VASP's, all shifted by under 0.01 eV, which is our DFT code's difference from it on single points at a charge of +1, each with its own elements. That is because VASP's PAW files here are lighter."}, "values": {"host_band_gap_in_HSE06_eV": 1.58, "stable_charges": null, "transition_levels": [{"charges": "+2/+1", "above_valence_band_eV": 0.77, "below_conduction_band_eV": 0.81}, {"charges": "+1/0", "above_valence_band_eV": null, "below_conduction_band_eV": null}, {"charges": "0/-2", "above_valence_band_eV": null, "below_conduction_band_eV": null}], "formation_energy_with_fermi_level_at_valence_band_top_eV": {"+2": 2.73, "+1": 3.5, "0": null, "-1": 5.78, "-2": 6.69}, "formation_energy_with_fermi_level_in_mid_gap_eV": null, "growth_for_these_energies": {"favours_the_defect": "most", "chemical_potentials_from_elements_at_0_K_eV": {"Si": -0.17}, "in_equilibrium_with": ["solid WSi₂ from the Materials Project", "solid SiS₂ from the Materials Project"]}, "unpaired_electrons": {"+2": 0, "+1": 1, "0": 0, "-2": 0}, "capture_of_a_carrier": {"check_of_the_relaxation_energy": {"method": "r²SCAN+rVV10 in VASP, on its own structures, corrected for each cell's size", "in_the_first_supercell_at_one_k_point_eV": 0.04, "in_114_atoms_with_four_k_points_eV": 0.02}, "charge_before": 2, "captures": "electron", "zero_phonon_line_eV": 0.81, "relaxation_energy_eV": 0.04, "mean_phonon_energy_meV": null, "huang_rhys_factor": null, "classical_barrier_to_nonradiative_capture_eV": null, "emission_peak_if_radiative_eV": 0.78, "emission_width_at_300_K_eV": 0.1}}, "bader_charges": {"method": "Bader's partition of r²SCAN+rVV10's density in our DFT code, on VASP's structures and spins, in units of e. They are usually much smaller than formal charges.", "by_the_cell's_charge": {"+2": {"guest": 1.43, "nearest_neighbours": [{"element": "S", "count": 6, "mean_charge": -0.84, "in_the_perfect_crystal": -0.73}]}, "+1": {"guest": 1.31, "nearest_neighbours": [{"element": "S", "count": 6, "mean_charge": -0.84, "in_the_perfect_crystal": -0.73}]}, "−2": {"guest": 1.5, "nearest_neighbours": [{"element": "S", "count": 1, "mean_charge": -1.22, "in_the_perfect_crystal": -0.73}]}}}, "second_code": {"method": "Our DFT code repeated the stable states in r²SCAN+rVV10 as single points on VASP's structures and spins, with its own PAW files and its own energies of the elements. It then searched each for a lower electronic state, with the spin free and the atoms held. The structures, the band edges, any change in a larger supercell and any hydrogen-like estimate are taken from the first calculation, so those aren't checked.", "levels_above_valence_band": {"(+2/+1)": {"VASP_eV": 0.77, "dft_eV": 0.77, "difference_as_percent_of_the_gap": 0.1}}, "search_by_charge": {"+2": "It found no state more than 0.05 eV lower.", "+1": "It found no state more than 0.05 eV lower.", "−2": "It found no state more than 0.05 eV lower."}}, "g0w0": {"method": "Our DFT code ran G₀W₀ from r²SCAN, without spin–orbit coupling, on the host's own cell, with a k-mesh of 5×5×2, and on the defect's closed shells, with the supercell's 54 sites and one k-point. A closed shell's quasiparticle gives the level with the atoms held, and our own code corrects that for the cell's size, taking its charge as a point. It also adds the change that treating the layers as dielectric slabs makes to r²SCAN+rVV10's level in that cell. VASP's energy of the relaxation that follows is added where an electron leaves, and subtracted where one arrives. A level that takes several electrons at once is the mean of its steps. These levels weren't converged in the cell's size or checked against measurements, and a d or f level can depend strongly on the functional from which G₀W₀ starts.", "host's_gap_eV": 1.58, "levels": {"(+2/+1)": {"r²SCAN+rVV10's_level_as_percent_of_HSE06's_gap": 49, "G₀W₀'s_level_above_its_valence_band_eV": 0.68, "as_percent_of_its_gap": 43, "steps": [{"from_charge": 2, "to_charge": 1, "G₀W₀'s_level_with_the_atoms_held_eV": 0.73, "r²SCAN+rVV10's_relaxation_energy_eV": 0.04, "change_in_a_larger_supercell_eV": -0.01}]}}}}, "HSE06": {"method": {"name": "HSE06 supercell at one k-point, with the atoms relaxed from where r²SCAN+rVV10 left them after a search in PBEsol, and corrected for its size, with r²SCAN+rVV10's changes of energy in a larger supercell of 114 atoms at four k-points", "program": "Our DFT code, after the semilocal runs in VASP 6.6.1, with our own scripts for the search, the relaxations and the size correction", "known_error": "As it's run here, against 9 measured levels of interstitials (all in Si or Ge), this method was 0.13 eV off on average, or 12% of the gap (28% at worst), where guessing mid-gap is 26% off. Any that it didn't find in the gap (2) count as at its edge. That missed our pass mark, since it lacked over a fifth of the levels. It gave no value for 1 more. The tests of the method as it's run here weren't blind: the calculation, and our rules for which values count, were refined after results on those cases had been seen, though nothing was fitted to them."}, "values": {"host_band_gap_eV": 1.59, "stable_charges": null, "transition_levels": [{"charges": "+2/+1", "above_valence_band_eV": 0.78, "below_conduction_band_eV": 0.81}, {"charges": "+1/-2", "above_valence_band_eV": null, "below_conduction_band_eV": null}]}}, "DD-RSH-CAM": {"method": {"name": "DD-RSH-CAM supercell at one k-point, with the atoms relaxed from where r²SCAN+rVV10 left them after a search in PBEsol, and corrected for its size, with r²SCAN+rVV10's changes of energy in a larger supercell of 114 atoms at four k-points", "program": "Our DFT code, after the semilocal runs in VASP 6.6.1, with our own scripts for the search, the relaxations and the size correction", "known_error": "As it's run here, against 9 measured levels of interstitials (all in Si or Ge), this method was 0.23 eV off on average, or 20% of the gap (54% at worst), and mostly too high, where guessing mid-gap is 26% off. Any that it didn't find in the gap (2) count as at its edge. That missed our pass mark, since it lacked over a fifth of the levels. It gave no value for 1 more. The tests of the method as it's run here weren't blind: the calculation, and our rules for which values count, were refined after results on those cases had been seen, though nothing was fitted to them."}, "values": {"host_band_gap_eV": 1.62, "stable_charges": null, "transition_levels": [{"charges": "+2/+1", "above_valence_band_eV": 0.8, "below_conduction_band_eV": 0.82}, {"charges": "+1/-2", "above_valence_band_eV": null, "below_conduction_band_eV": null}], "capture_of_a_carrier": {"check_of_the_relaxation_energy": {"method": "r²SCAN+rVV10 in VASP, on its own structures, corrected for each cell's size", "in_the_first_supercell_at_one_k_point_eV": 0.04, "in_114_atoms_with_four_k_points_eV": 0.02}, "charge_before": 2, "captures": "electron", "zero_phonon_line_eV": 0.82, "relaxation_energy_eV": 0.04, "mean_phonon_energy_meV": null, "huang_rhys_factor": null, "classical_barrier_to_nonradiative_capture_eV": null, "emission_peak_if_radiative_eV": 0.78, "emission_width_at_300_K_eV": 0.1}}}}, "agreement": "This defect has no settled list of stable charges in r²SCAN+rVV10, HSE06 or DD-RSH-CAM, so the functionals aren't compared on those, or on whether it has donor or acceptor levels. The one level that can be compared is (+2/+1): r²SCAN+rVV10, HSE06 and DD-RSH-CAM put it 49%, 49% and 49% of the way up their gaps, and differ by under 1% of the gap. Levels that aren't settled in r²SCAN+rVV10, HSE06 and DD-RSH-CAM are left out of this comparison, and may differ more. These results aren't independent: the hybrids start from r²SCAN+rVV10's structures and spins, or from each other's, and try no other charge, and r²SCAN+rVV10 takes HSE06's band edges.", "explaining_quantities": {"about": "These are for the first supercell, and the charges that came out stable, except those whose energy is only an estimate. Each functional relaxes from the last one's structure, and stops once it's predicted to gain under 8 meV more (16 in r²SCAN, after its first step), so distances may be a few hundredths of an Å off its own minimum, or still the last one's. One k-point can split bonds that should be equal, by as much as 6% for a soft centre in a narrow gap, and so a splitting of that size doesn't show a real distortion. A guest's move off its site may be false too. Orbitals are Kohn–Sham ones at the supercell's one k-point, which misses the band edges, and count from that functional's own valence-band top with no correction for the cell's charge, so they aren't transition levels. The nearest atoms needn't all be bonded.", "host_band_edges_on_r²SCAN+rVV10's_structure_with_the_mean_potentials_aligned": {"r²SCAN+rVV10": {"valence_band_top_eV": 0.0, "conduction_band_bottom_eV": 1.15}, "HSE06": {"valence_band_top_eV": -0.25, "conduction_band_bottom_eV": 1.33}}, "host_static_permittivity_in_r²SCAN_principal_values": [5.4, 13.3, 13.3], "r²SCAN+rVV10": {"moments_and_shares": "within VASP's atomic spheres", "by_charge": {"+2": {"is_settled": false, "no_atom_moved_in_this_functional": true, "nearest_atoms_Å": {"S": [2.42, 2.43, 2.44, 2.44, 2.44, 2.45]}, "largest_move_of_a_host_atom_Å": 0.05, "the_cell's_moment_μB": 0, "highest_filled_orbital": {"eV": -0.37, "percent_on_the_guest": 2}, "lowest_empty_orbital": {"eV": 0.99, "percent_on_the_guest": 13}}, "+1": {"is_settled": false, "no_atom_moved_in_this_functional": true, "nearest_atoms_Å": {"S": [2.42, 2.42, 2.43, 2.43, 2.44, 2.45]}, "largest_move_of_a_host_atom_Å": 0.07, "the_cell's_moment_μB": 1, "moment_on_the_guest_μB": 0.11, "highest_filled_orbital": {"eV": 0.86, "percent_on_the_guest": 12}, "lowest_empty_orbital": {"eV": 1.15, "percent_on_the_guest": 10}}, "-2": {"is_settled": false, "nearest_atoms_Å": {"S": [1.94], "W": [2.38, 2.39, 2.39]}, "largest_move_of_a_host_atom_Å": 1.33, "the_cell's_moment_μB": 0, "highest_filled_orbital": {"eV": 0.29, "percent_on_the_guest": 2}, "lowest_empty_orbital": {"eV": 1.55, "percent_on_the_guest": 0}}}}, "HSE06": {"moments_and_shares": "Hirshfeld's and Voronoi's, in our DFT code", "by_charge": {"+2": {"is_settled": false, "no_atom_moved_in_this_functional": true, "nearest_atoms_Å": {"S": [2.43, 2.43, 2.44, 2.45, 2.45, 2.45]}, "largest_move_of_a_host_atom_Å": 0.05, "the_cell's_moment_μB": 0, "highest_filled_orbital": {"eV": -0.41, "percent_on_the_guest": 3}, "lowest_empty_orbital": {"eV": 1.38, "percent_on_the_guest": 17}}, "+1": {"is_settled": false, "no_atom_moved_in_this_functional": true, "nearest_atoms_Å": {"S": [2.43, 2.43, 2.44, 2.44, 2.45, 2.45]}, "largest_move_of_a_host_atom_Å": 0.07, "the_cell's_moment_μB": 1, "moment_on_the_guest_μB": 0.15, "highest_filled_orbital": {"eV": 0.97, "percent_on_the_guest": 16}, "lowest_empty_orbital": {"eV": 1.52, "percent_on_the_guest": 14}}, "-2": {"is_settled": false, "nearest_atoms_Å": {"S": [1.93], "W": [2.39, 2.4, 2.4]}, "largest_move_of_a_host_atom_Å": 1.34, "the_cell's_moment_μB": 0, "highest_filled_orbital": {"eV": 0.23, "percent_on_the_guest": 8}, "lowest_empty_orbital": {"eV": 1.98, "percent_on_the_guest": 0}}}}, "DD-RSH-CAM": {"moments_and_shares": "Hirshfeld's and Voronoi's, in our DFT code", "by_charge": {"+2": {"is_settled": false, "nearest_atoms_Å": {"S": [2.43, 2.43, 2.44, 2.44, 2.45, 2.45]}, "largest_move_of_a_host_atom_Å": 0.05, "the_cell's_moment_μB": 0, "highest_filled_orbital": {"eV": -0.4, "percent_on_the_guest": 2}, "lowest_empty_orbital": {"eV": 1.44, "percent_on_the_guest": 16}}, "+1": {"is_settled": false, "nearest_atoms_Å": {"S": [2.42, 2.43, 2.43, 2.44, 2.45, 2.45]}, "largest_move_of_a_host_atom_Å": 0.07, "the_cell's_moment_μB": 1, "moment_on_the_guest_μB": 0.15, "highest_filled_orbital": {"eV": 0.95, "percent_on_the_guest": 16}, "lowest_empty_orbital": {"eV": 1.58, "percent_on_the_guest": 14}}, "-2": {"is_settled": false, "nearest_atoms_Å": {"S": [1.93], "W": [2.39, 2.4, 2.4]}, "largest_move_of_a_host_atom_Å": 1.35, "the_cell's_moment_μB": 0, "highest_filled_orbital": {"eV": 0.24, "percent_on_the_guest": 8}, "lowest_empty_orbital": {"eV": 2.04, "percent_on_the_guest": 0}}}}}, "structure": {"host": {"relaxed_in": "r²SCAN+rVV10", "relaxed_by": "our DFT code", "cell": {"a": 3.17, "c": 12.494}, "sites": [["W", "2c", "1/3", "2/3", 0.25], ["S", "4f", "1/3", "2/3", 0.6249]], "starting_structure": "a measured one from the Crystallography Open Database"}, "defect_in_r²SCAN+rVV10": {"supercell_vectors_Å": [[9.511, 0.0, 0.0], [4.756, 8.237, 0.0], [0.0, 0.0, 12.494]], "the_16_nearest_atoms_from_the_guest_by_charge_Å": {"+2, not settled": [["S", 0.01, -1.83, 1.58], ["S", -1.58, 0.94, 1.59], ["S", -1.59, -0.92, -1.61], ["S", 0.01, 1.84, -1.6], ["S", 1.6, -0.91, -1.6], ["S", 1.6, 0.94, 1.59], ["W", -1.59, -0.91, 3.15], ["W", 1.6, -0.91, 3.15], ["W", 0.01, 1.85, 3.15], ["W", 0.01, -1.83, -3.16], ["W", -1.58, 0.93, -3.16], ["W", 1.61, 0.93, -3.16], ["S", -3.17, -1.82, 1.59], ["S", 3.19, -1.82, 1.59], ["S", -3.17, 1.84, -1.61], ["S", 0.01, -3.67, -1.61]], "+1, not settled": [["S", 0.0, -1.81, 1.6], ["S", -1.57, 0.91, 1.6], ["S", 0.01, 1.82, -1.61], ["S", 1.58, -0.91, -1.61], ["S", -1.58, -0.92, -1.62], ["S", 1.59, 0.92, 1.61], ["W", 1.59, -0.92, 3.17], ["W", -1.58, 0.92, -3.17], ["W", 0.0, 1.84, 3.17], ["W", 0.01, -1.84, -3.18], ["W", -1.59, -0.92, 3.17], ["W", 1.6, 0.92, -3.18], ["S", -3.17, -1.83, 1.62], ["S", -3.18, 1.83, -1.61], ["S", 3.18, -1.83, 1.61], ["S", 0.0, -3.67, -1.62]], "-2, not settled": [["S", 0.01, -0.01, -1.94], ["W", -1.66, -0.96, 1.41], ["W", 1.66, -0.96, 1.42], ["W", -0.01, 1.92, 1.42], ["S", -0.01, 0.0, 2.9], ["S", 3.13, -0.03, -0.24], ["S", 1.54, 2.72, -0.24], ["S", -1.56, 2.72, -0.24], ["S", 1.57, -2.72, -0.24], ["S", -3.14, -0.03, -0.24], ["S", -1.6, -2.71, -0.24], ["W", 3.17, 1.83, 1.29], ["W", -3.18, 1.82, 1.29], ["W", -0.01, -3.66, 1.29], ["S", -0.01, 1.85, -3.81], ["S", -1.63, -0.95, -3.81]]}}}, "notes": {"on all the methods": ["Charges from +4 to −2 were calculated, in a supercell of 54 atoms whose images lie 9.5 Å apart. There, at one mean-value k-point, away from Γ, VASP relaxed 105 defect structures with PBEsol, and then, with r²SCAN+rVV10, the best at each charge that the defect held. A relaxation stops, often at its first step in the second functional, once it is predicted to gain under 4 meV more in the first or 8 meV in the second (16 after its first step), and that gain is counted. One that runs out of steps may have up to 50 meV left. The size correction (after Kumagai and Oba) uses a static permittivity of 5.4 to 13.3 by axis. That correction takes the crystal as uniform, and served for the search's comparisons of sites, structures and spins in PBEsol and r²SCAN+rVV10, and for relaxation energies. For the formation energies and levels it was then replaced, in each functional and supercell, by a like correction for a Gaussian charge in a stack of dielectric slabs, one for each layer, with 0.8 Å of vacuum between them and the same overall permittivities. That includes a dipole across the nearest gap between layers, whose size was matched to the far atoms' potentials. None of the tests against measurements used the slabs. Of the structures in PBEsol, 60 began from random places, at charges of +2, +1, 0, −1 and −2, and two of these came to no usable end. Where PBEsol left other forms near the best there, the lowest few were relaxed in r²SCAN+rVV10 too. Last, six in PBEsol began from the best structure of a nearby charge. That stage found no clearly lower state that is counted.", "Each layer's mean position in its plane was held, since in a supercell one defect can make whole layers slide, as it couldn't in a large crystal.", "Only its likeliest places and some random ones were calculated, so a lower one may have been missed.", "A guest that takes a host atom's site, and leaves that atom between the others, can count as this defect too, but the search often misses such forms. The values aren't compared with those of the two as separate defects, which may cost less.", "Only the nearest neighbours are listed, so longer bonds may be left out.", "Every value leaves out spin–orbit coupling, which in r²SCAN+rVV10 narrows the host's gap by 0.05 eV (4%).", "The host was relaxed with its symmetry kept. On a coarser k-mesh that both codes took, VASP's gap with the supercell's PAW files differs from our DFT code's in HSE06 by +0.033 eV (+2.1%), and in DD-RSH-CAM by +0.042 eV (+2.6%). The conduction-band bottom is set by our DFT code's gap, so depths below it from VASP's cells would change by as much against VASP's own.", "DD-RSH-CAM's share of exact exchange comes from the electronic permittivity in r²SCAN, and wasn't made self-consistent. Fitted to the screening in the random-phase approximation on r²SCAN's bands, its inverse range is 1.40 Å⁻¹.", "The search can still miss a lower structure. In 91 settled defects of a random sample, twelve further random starting structures at each charge that they held lowered the least energy at some Fermi level by over 0.1 eV in 11, in r²SCAN's first supercell. The median of those falls was 0.4 eV (17% of the gap), and the largest 1.9 eV. Counting unstable charges too, 27 of 424 states fell by over 0.1 eV. This record's values include no such further random structures.", "To scale any error here, 0.1 eV is 6.3% of this crystal's gap in HSE06. The tests and other runs of ours that the methods' notes cite mostly used earlier builds of the programs."], "on r²SCAN+rVV10": ["Aligned by the mean electrostatic potential, HSE06's valence-band top lies 0.25 eV below r²SCAN+rVV10's, and its conduction-band bottom 0.19 eV above r²SCAN+rVV10's, whose gap is 1.15 eV with the supercell's settings. Unless it is said below, a deep level stays put while those edges move, so its depth changes by that edge's shift.", "With r²SCAN+rVV10, VASP also relaxed the states that are stable or nearly so in a larger supercell, of 114 atoms whose images lie 13.8 Å apart, and corrected them likewise. That changed their energies by −0.08 eV at +2, −0.09 eV at +1, −0.09 eV at 0, 0.00 eV at −1 and −0.04 eV at −2. In that cell they and the perfect crystal were last relaxed with four k-points in place of one, which by itself changed their energies by up to 0.01 eV. The results include those changes, while the structures and the relaxation that follows a capture are the first cell's. Any other charge takes the change of the nearest one that was repeated. Counting from the valence-band top, the first cell alone gave (+2/+1) at 0.78 eV; (+1/−2) at 1.05 eV. Not all of that is settled.", "At a charge of +2, it has 6 S at 2.42 to 2.45 Å. At a charge of +1, with one unpaired electron and 70% of the atoms' spin on one Si and six W, it has 6 S at 2.42 to 2.45 Å. At a charge of −2, it has 1 S at 1.94 Å, and one S atom has moved 1.3 Å away from it.", "From its element at 0 K, whatever else that would form, it costs 0.17 eV less.", "At a charge of +2 the defect can capture an electron from the conduction-band bottom, which frees 0.81 eV. The atoms then move, by 1.4 amu^½ Å in mass-weighted distance, and give 0.04 eV to phonons, so the emission peaks at 0.78 eV. They relax too little within the cell for the phonons' energy to be told from noise, but by a classical estimate the band is 0.10 eV wide at half its height at 300 K. As it came, that energy is 40 meV, for a Huang–Rhys factor of 0.9, which is only for information. The two states' parabolas cross 4.3 eV up, which is the classical barrier to capture without light. Any error in HSE06's gap passes into these energies. With so little relaxation the barrier can't be told from noise either. In our tests of an earlier version of this method in GaN, emission peaks were 0.15 to 0.9 eV too low, or 4 to 26% of its gap.", "The closed shell at a charge of 0 came out unstable beside a stable open one, from whose structure it may not have been started. So a lower form or spin of it may have been missed, and its energy and levels aren't settled. That charge may be the lowest in mid-gap, so the energy there isn't settled.", "These numbers aren't settled, and are only for information. The charges that came out stable are +2, +1 and −2. With the Fermi level at the valence-band top, the formation energy came out at 4.69 eV at a charge of 0. Counted from the valence-band top, the runs put the level (+1/−2) at 1.06 eV. In mid-gap the formation energy came out at 4.29 eV.", "Its structure at a charge of 0 isn't described here, and may differ by bonds that are broken or made.", "The chemical potentials rest on energies at 0 K in r²SCAN+rVV10, by our DFT code, of the elements, the host and any competing phases, each relaxed within its symmetry and searched for lower magnetic states in small cells. Those phases were picked from lists of known and predicted crystals by earlier calculations and learned potentials' estimates, so one may have been missed. Unmeasured cells that seem to be only the host with a little of the guest weren't counted."], "on HSE06": ["Our DFT code then relaxed the perfect cell and six of the defect's structures in HSE06, on the same lattice but without dispersion forces. The perfect cell's atoms moved by up to 0.01 Å, which gained 0.04 eV, and the defect's structures were given the same moves beforehand. The valence-band top and the gap of 1.59 eV are HSE06's by our DFT code for the crystal's own cell, whose atoms were relaxed likewise, but on a k-mesh and with its symmetry kept. That widened the gap by 0.01 eV.", "The study in r²SCAN has these doubts. The closed shell at a charge of 0 came out unstable beside a stable open one, from whose structure it may not have been started. So a lower form or spin of it may have been missed, and its energy and levels aren't settled. That charge may be the lowest in mid-gap, so the energy there isn't settled. The hybrid started only from its structures, so a level beside a charge of 0 isn't settled here either.", "At each structure's end our DFT code searched for a lower electronic state, with the net spin free. The atoms were held in that search, so it can miss a state that is lower only once they have moved. For the states that count it found none more than 0.03 eV lower.", "With r²SCAN+rVV10, VASP also relaxed the states that are stable or nearly so in a larger supercell, of 114 atoms whose images lie 13.8 Å apart, and corrected them likewise. That changed their energies by −0.08 eV at +2, −0.09 eV at +1, −0.09 eV at 0, 0.00 eV at −1 and −0.04 eV at −2. In that cell they and the perfect crystal were last relaxed with four k-points in place of one, which by itself changed their energies by up to 0.01 eV. HSE06 wasn't run in that cell, and its energies at those charges are given the same changes. Any other charge takes the change of the nearest one that was repeated.", "As the Fermi level rises through the gap, the defect's charge seems to go from +2 to +1, then −2. (+2/+1) lies 0.78 eV above the valence-band top and 0.81 eV below the conduction-band bottom. (+1/−2) isn't settled, and came out 0.94 eV above the valence-band top and 0.65 eV below the conduction-band bottom. It takes more than one electron at once (negative U), and there the charge 0 lies 0.24 eV higher and −1 lies 0.16 eV higher.", "Counting from the valence-band top, the study from r²SCAN+rVV10's energies, in HSE06's gap of 1.58 eV on r²SCAN's structure, has (+2/+1) at 0.77 eV; (+1/−2) at 1.06 eV. Not all of that study's levels are settled.", "At a charge of +2, it has 6 S at 2.44 Å. At a charge of +1, with one unpaired electron and 51% of the atoms' spin on one Si and four W, it has 6 S at 2.43 to 2.45 Å. At a charge of −2, it has 1 S at 1.93 Å, and one S atom has moved 1.3 Å away from it.", "The defect's own relaxation in HSE06 gained 0.00 eV at +2, 0.00 eV at +1, 0.00 eV at 0, 0.01 eV at −1 and 0.01 eV at −2.", "The following capture's numbers are only for information, and aren't settled, since one of its two states isn't counted as stable. At a charge of −1 the defect can capture an electron from the conduction-band bottom, which frees 0.81 eV. The atoms then move, by 2.7 amu^½ Å in mass-weighted distance, and give 0.11 eV to phonons, so the emission peaks at 0.71 eV. By the forces that set off that motion, the phonons' mean energy is 25 meV, and so the Huang–Rhys factor is 4.3. That makes the band 0.12 eV wide at half its height in the cold, and 0.18 eV at 300 K. The two states' parabolas cross 1.2 eV up, which is the classical barrier to capture without light. Any error in HSE06's gap passes into these energies. This capture is at the level (−1/−2), 0.78 eV above the valence-band top and 0.81 eV below the conduction-band bottom. That isn't among the levels above, since the state at a charge of −1 misses being stable by 0.16 eV where it comes nearest. In that state, with one unpaired electron and 65% of the atoms' spin on one S and two W, it has 1 S at 1.94 Å and 1 W at 2.36 Å, and one S atom has moved 1.4 Å away from it."], "on DD-RSH-CAM": ["Our DFT code then relaxed the perfect cell and six of the defect's structures in DD-RSH-CAM, on the same lattice but without dispersion forces. The perfect cell's atoms moved by up to 0.01 Å, which gained 0.03 eV, and the defect's structures were given the same moves beforehand. The valence-band top and the gap of 1.62 eV are DD-RSH-CAM's by our DFT code for the crystal's own cell, whose atoms were relaxed likewise, but on a k-mesh and with its symmetry kept. That widened the gap by 0.01 eV. DD-RSH-CAM's share of exact exchange falls from 100% at short range to 9% at long range, which is the inverse of the crystal's electronic permittivity, and is half way between at 0.3 Å. Where a band edge is made of d levels whose shell isn't full, DD-RSH-CAM's gap can be far too wide: by 1 to 3 eV in the monoxides from MnO to NiO (Liu et al., 2020, J. Phys.: Condens. Matter 32, 015502). In our tests it is 0.7 eV too wide in TiO₂, whose shell is empty, and in LiCoO₂, whose cobalt has no moment, it is 6.5 eV where HSE06 gives 4.2.", "The study in r²SCAN has these doubts. The closed shell at a charge of 0 came out unstable beside a stable open one, from whose structure it may not have been started. So a lower form or spin of it may have been missed, and its energy and levels aren't settled. That charge may be the lowest in mid-gap, so the energy there isn't settled. The hybrid started only from its structures, so a level beside a charge of 0 isn't settled here either.", "At each structure's end our DFT code searched for a lower electronic state, with the net spin free. The atoms were held in that search, so it can miss a state that is lower only once they have moved. For the states that count it found none more than 0.03 eV lower.", "With r²SCAN+rVV10, VASP also relaxed the states that are stable or nearly so in a larger supercell, of 114 atoms whose images lie 13.8 Å apart, and corrected them likewise. That changed their energies by −0.08 eV at +2, −0.09 eV at +1, −0.09 eV at 0, 0.00 eV at −1 and −0.04 eV at −2. In that cell they and the perfect crystal were last relaxed with four k-points in place of one, which by itself changed their energies by up to 0.01 eV. DD-RSH-CAM wasn't run in that cell, and its energies at those charges are given the same changes. Any other charge takes the change of the nearest one that was repeated.", "As the Fermi level rises through the gap, the defect's charge seems to go from +2 to +1, then −2. (+2/+1) lies 0.80 eV above the valence-band top and 0.82 eV below the conduction-band bottom. (+1/−2) isn't settled, and came out 1.01 eV above the valence-band top and 0.61 eV below the conduction-band bottom. It takes more than one electron at once (negative U), and there the charge 0 lies 0.18 eV higher and −1 lies 0.18 eV higher.", "Counting from the valence-band top, the study from r²SCAN+rVV10's energies, in HSE06's gap of 1.6 eV, has (+2/+1) at 0.77 eV; (+1/−2) at 1.06 eV. That puts (+2/+1) 0.81 eV and (+1/−2) 0.52 eV below HSE06's conduction-band bottom. Not all of that study's levels are settled.", "At a charge of +2, it has 6 S at 2.44 Å. At a charge of +1, with one unpaired electron and 51% of the atoms' spin on one Si and four W, it has 6 S at 2.42 to 2.45 Å. At a charge of −2, it has 1 S at 1.93 Å, and one S atom has moved 1.4 Å away from it.", "The defect's own relaxation in DD-RSH-CAM gained 0.00 eV at +2, 0.00 eV at +1, 0.01 eV at 0, 0.01 eV at −1 and 0.01 eV at −2.", "At a charge of +2 the defect can capture an electron from the conduction-band bottom, which frees 0.82 eV. The atoms then move, by 1.3 amu^½ Å in mass-weighted distance, and give 0.04 eV to phonons, so the emission peaks at 0.78 eV. They relax too little within the cell for the phonons' energy to be told from noise, but by a classical estimate the band is 0.10 eV wide at half its height at 300 K. As it came, that energy is 37 meV, for a Huang–Rhys factor of 1.0, which is only for information. The two states' parabolas cross 4.4 eV up, which is the classical barrier to capture without light. Any error in DD-RSH-CAM's gap passes into these energies. With so little relaxation the barrier can't be told from noise either. This hybrid's light, as it's calculated here, wasn't checked against measurement."]}, "run_times": ["HSE06 single point, with a search for lower states, in our DFT code (54 atoms): 169 s on 8 vCPUs (AMD EPYC).", "HSE06 relaxation, with a search for lower states, in our DFT code (54 atoms): 97 s on 8 vCPUs (AMD EPYC).", "HSE06 band edges of the host in our DFT code (6 atoms): 5 s on 16 vCPUs (AMD EPYC).", "HSE06 relaxation of the host's own cell in our DFT code (6 atoms): 15 s on 8 vCPUs (AMD EPYC).", "HSE06 band edges of the host in our DFT code (6 atoms): 19 s on 8 vCPUs (AMD EPYC).", "HSE06 relaxation, with a search for lower states, in our DFT code, 6 runs (55 atoms): 13 to 31 s each on one H200.", "DD-RSH-CAM single point, with a search for lower states, in our DFT code (54 atoms): 373 s on 8 vCPUs (AMD EPYC).", "DD-RSH-CAM relaxation, with a search for lower states, in our DFT code (54 atoms): 121 s on 8 vCPUs (AMD EPYC).", "DD-RSH-CAM band edges of the host in our DFT code (6 atoms): 8 s on 16 vCPUs (AMD EPYC).", "DD-RSH-CAM relaxation of the host's own cell in our DFT code (6 atoms): 13 s on 8 vCPUs (AMD EPYC).", "DD-RSH-CAM band edges of the host in our DFT code (6 atoms): 12 s on 8 vCPUs (AMD EPYC).", "DD-RSH-CAM relaxation, with a search for lower states, in our DFT code, 6 runs (55 atoms): 22 to 36 s each on one H200.", "HSE06 single point, with a search for lower states, in our DFT code (55 atoms): 10 s on one H200.", "DD-RSH-CAM single point, with a search for lower states, in our DFT code (55 atoms): 22 s on one H100.", "HSE06 single point of a reference in our DFT code (2 atoms): 7 s on 8 vCPUs (AMD EPYC).", "r²SCAN+rVV10 single point, with a search for lower states, in our DFT code, 4 runs (54 to 55 atoms): 24 to 76 s each on 8 vCPUs (AMD EPYC).", "r²SCAN+rVV10 single point of a reference in our DFT code (2 atoms): 7 s on 8 vCPUs (Intel Xeon).", "G₀W₀ of the host in our DFT code (6 atoms): 26 s on 16 vCPUs (Intel Xeon).", "G₀W₀ of a doped supercell in our DFT code, 3 runs (55 atoms): 78 to 97 s each on 16 vCPUs (Intel Xeon)."]}